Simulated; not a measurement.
{"formula": "Cu2MgSiS4", "space_group": "Pmn2_1", "property": "relaxed structure and ground state", "method": {"name": "MS2", "program": "VASP 6.6.1", "in_general": "The crystal is relaxed with density functional theory in VASP, a plane-wave PAW code, using MS2, a meta-GGA functional, with spin. DFT starts from a learned potential's guess (PET-MAD or PET-OMat) where that lies near the starting structure, and from the starting structure too where the guess goes far. A few collinear magnetic orders are tried wherever a moment survives, and the relaxation keeps the starting symmetry unless such an order lowers it. All this is at 0 K, for perfectly ordered crystals, without zero-point energy, spin–orbit coupling, a Hubbard U or long-range dispersion forces. VASP gives the energies, forces and stresses, and our own optimiser moves the atoms and the cell, with the stress corrected for the finite cutoff. In our tests, runs on one structure settled in states up to 0.17 eV per atom apart, and volumes were up to 8% too small."}, "values": {"volume_Å3_per_atom": 18.57, "density_g_per_cm3": 3.44, "formation_energy_eV_per_atom": -0.716, "band_gap_eV": 2.14, "least_direct_gap_eV": 2.14, "magnetic_order": "none"}, "structure": {"cell": {"a": 7.536, "b": 6.393, "c": 6.168}, "sites": [["Cu", "4b", 0.2474, 0.1798, 0], ["Mg", "2a", 0, 0.3439, 0.4877], ["Si", "2a", 0, 0.6793, 0.9901], ["S", "2a", 0, 0.3608, 0.8858], ["S", "2a", 0, 0.6944, 0.3365], ["S", "4b", 0.2286, 0.8389, 0.8691]], "relaxed_in": "MS2", "starting_structure": "a measured one from the Crystallography Open Database", "before_relaxation": {"space_group": "Pmn2_1", "cell": {"a": 7.563, "b": 6.448, "c": 6.179}, "sites": [["Cu", "4b", 0.2474, 0.1775, 0], ["Mg", "2a", 0, 0.3456, 0.4927], ["Si", "2a", 0, 0.6773, 0.9934], ["S", "2a", 0, 0.3632, 0.8857], ["S", "2a", 0, 0.6917, 0.3361], ["S", "4b", 0.2286, 0.8357, 0.8725]]}}, "measured": ["Measured at an unlisted temperature: a = 7.563 Å, b = 6.448 Å and c = 6.179 Å (Liu et al., Journal of Solid State Chemistry, 2013; COD 1562593). The relaxed volume is 1.4% smaller. In the measured cell, the relaxed fractional coordinates put every atom within 0.03 Å of its measured place."], "notes_on_the_results": {"notes": ["Relaxed Cu₂MgSiS₄: space group Pmn2_1, 16 atoms in the primitive cell, 18.57 Å³ per atom, 3.44 g/cm³", "Neighbours: Cu has 4 S (1 at 2.29, 2 at 2.30 and 1 at 2.33 Å) [CuS₄ tetrahedron, angles 103 to 113°]. Mg has 4 S (1 at 2.43, 1 at 2.46 and 2 at 2.47 Å) [MgS₄ tetrahedron]. Si has 4 S (1 at 2.13 and 3 at 2.14 Å) [SiS₄ tetrahedron]. S1 has 1 Si at 2.13 Å, 2 Cu at 2.30 Å and 1 Mg at 2.46 Å. S2 has 1 Si at 2.14 Å, 2 Cu at 2.30 Å and 1 Mg at 2.43 Å. S3 has 1 Si at 2.14 Å, 2 Cu at 2.29 and 2.33 Å and 1 Mg at 2.47 Å. The shortest Cu–Mg distance is 3.59 Å, Cu–Si 3.68 Å, Cu–Cu 3.73 Å and Mg–Si 3.74 Å.", "Formation energy: −0.716 eV per atom, from fcc Cu (space group Fm-3m), hcp Mg (space group P6_3/mmc), Si (space group Fd-3m) and orthorhombic S₈ (space group Fddd).", "Magnetism: no moments survive from a start with parallel spins.", "Band gap (MS2): 2.14 eV, direct, at Γ."]}, "run_times": {"this_calculation": ["VASP, MS2 single point (16 atoms, 3×3×3 k-mesh, spin-polarised, light settings): 4.7 min on 4 vCPUs (Intel Xeon).", "VASP, MS2 single point (16 atoms, 72 k-points): 2.3 min on 16 vCPUs (Intel Xeon).", "The learned potential PET-OMat, finite-difference Hessian to precondition DFT's relaxation (16 atoms): 12 s on 4 vCPUs (AMD EPYC).", "VASP, MS2 relaxation (16 atoms, 3×3×3 k-mesh, 3 steps): 4.4 min on 16 vCPUs (Intel Xeon).", "VASP, MS2 single point with band energies (16 atoms, 36 k-points, bands at 76 k-points): 8.5 min on 16 vCPUs (AMD EPYC).", "Together these used 4.4 vCPU-hours."]}}